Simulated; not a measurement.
{"formula": "Al7BN8", "space_group": "Cm", "property": "a dopant's or impurity's charge states, levels and formation energy", "of": {"defect": "Si on Al's site", "site": ["Al", "4b", 0.2637, 0.2519, 0.5113]}, "series": ["Guests on Al's site in Al7BN8 (Cm)", "Si on Al's site in different crystals"], "results": {"r²SCAN": {"method": {"name": "r²SCAN supercell at one k-point, searched from several starting structures in PBEsol, corrected for its size, and set against HSE06's band edges, with the energies of the states that are stable or nearly so from a larger supercell of 240 atoms", "program": "VASP 6.6.1 for the supercells and the alignment of the band edges, and our DFT code for the host's permittivities, gap in HSE06 and competing phases, with our own scripts for the search, the relaxations and the size correction", "known_error": "As it's run here, 16 levels of single donors were 0.12 eV from measured ones on average, or 39% of their mean depth. It gave no value for 4 more, which may be the harder ones. The tests of the method as it's run here weren't blind: the calculation, and our rules for which values count, were refined after results on those cases had been seen, though nothing was fitted to them. With earlier builds and no larger supercell, a blind test missed our pass mark on 20 donors, whose depths were 0.15 eV from measured ones on average (75% of the mean depth). Formation energies were checked only for 8 interstitial 3d metals in Si, and were 0.43 eV (16%) from measured ones on average, and mostly too low.", "formation_energies": "They are VASP's, all lowered by 0.04 eV, which is our DFT code's difference from it on single points at a charge of +1, each with its own elements. That is because VASP's PAW files here are lighter."}, "values": {"host_band_gap_in_HSE06_eV": 5.08, "stable_charges": null, "transition_levels": [{"charges": "+1/0", "above_valence_band_eV": null, "below_conduction_band_eV": null}], "formation_energy_with_fermi_level_at_valence_band_top_eV": {"+1": -3.51, "0": null}, "formation_energy_with_fermi_level_in_mid_gap_eV": -0.97, "growth_for_these_energies": {"favours_the_defect": "most", "chemical_potentials_from_elements_at_0_K_eV": {"Si": 0.0, "Al": -1.02}, "in_equilibrium_with": ["the phases into which the crystal would decompose, in its place", "elemental Si", "solid Si₃N₄ from the Materials Project", "solid AlN from the Materials Project"]}}, "bader_charges": {"method": "Bader's partition of r²SCAN's density in our DFT code, on VASP's structures and spins, in units of e. They are usually much smaller than formal charges.", "doubt": "For this defect, or for many in silicon, our DFT code warned of the partition, or left some electrons in basins without a nucleus. So all these charges may be far off.", "by_the_cell's_charge": {"+1": {"guest": 3.17, "atom_that_it_replaces": 2.5, "nearest_neighbours": [{"element": "N", "count": 4, "mean_charge": -2.44, "in_the_perfect_crystal": -2.46}]}, "−1": {"guest": 3.15, "atom_that_it_replaces": 2.5, "nearest_neighbours": [{"element": "N", "count": 4, "mean_charge": -2.42, "in_the_perfect_crystal": -2.46}]}}}, "second_code": {"method": "Our DFT code repeated the stable states in r²SCAN as single points on VASP's structures and spins, with its own PAW files and its own energies of the elements. It then searched each for a lower electronic state, with the spin free and the atoms held. The structures, the band edges, any change in a larger supercell and any hydrogen-like estimate are taken from the first calculation, so those aren't checked.", "formation_energy_from_the_elements_in_mid_gap": {"VASP_eV": 0.1, "dft_eV": 0.05}, "search_by_charge": {"+1": "It found no state more than 0.05 eV lower.", "−1": "It found no state more than 0.05 eV lower."}}}, "HSE06": {"method": {"name": "HSE06 supercell at one k-point, with the atoms relaxed from where r²SCAN left them after a search in PBEsol, and corrected for its size, with r²SCAN's changes of energy in a larger supercell of 240 atoms", "program": "Our DFT code, after the semilocal runs in VASP 6.6.1, with our own scripts for the search, the relaxations and the size correction", "known_error": "As it's run here, 19 levels of single donors were 0.10 eV from measured ones on average, or 32% of their mean depth. It gave no value for 1 more, which may be the harder ones. The tests of the method as it's run here weren't blind: the calculation, and our rules for which values count, were refined after results on those cases had been seen, though nothing was fitted to them. With an earlier build of VASP, no larger supercell and the atoms held, a blind test missed our pass mark on 20 donors, whose depths were 0.13 eV from measured ones on average (59% of the mean depth)."}, "values": {"host_band_gap_eV": 5.04, "stable_charges": null, "transition_levels": [{"charges": "+1/-1", "above_valence_band_eV": null, "below_conduction_band_eV": null}]}}, "DD-RSH-CAM": {"method": {"name": "DD-RSH-CAM supercell at one k-point, with the atoms relaxed from where r²SCAN left them after a search in PBEsol, and corrected for its size, with r²SCAN's changes of energy in a larger supercell of 240 atoms", "program": "Our DFT code, after the semilocal runs in VASP 6.6.1, with our own scripts for the search, the relaxations and the size correction", "known_error": "As it's run here, 20 levels of single donors were 0.15 eV from measured ones on average, or 50% of their mean depth, and mostly too deep. The tests of the method as it's run here weren't blind: the calculation, and our rules for which values count, were refined after results on those cases had been seen, though nothing was fitted to them. With an earlier build of VASP, no larger supercell and the atoms held, a blind test missed our pass mark on 17 donors, whose depths were 0.19 eV from measured ones on average (79% of the mean depth)."}, "values": {"host_band_gap_eV": 5.89, "stable_charges": null, "transition_levels": [{"charges": "+1/-1", "above_valence_band_eV": null, "below_conduction_band_eV": null}]}}}, "agreement": "No functional gave this defect settled charges or levels, so there are none to compare.", "formation_energy_from_the_elements_in_mid_gap": {"about": "The guest comes from its element at 0 K, and any atom that it replaces returns to its own, so no compound limits their chemical potentials. The Fermi level is in the middle of HSE06's gap, and each method has its own lowest charge there. The elements have r²SCAN's structures and magnetic orders in each method, but for weak moments and moves worth under 0.05 eV, and any change that r²SCAN found in a larger supercell is added in each. Unless it's noted otherwise, the r²SCAN and rev-vdW-DF2 values are VASP's, shifted by our DFT code's difference from it on single points in r²SCAN. The HSE06 value comes from the same code and supercells as its levels, with no dispersion forces. The rev-vdW-DF2 value comes from single points in VASP on r²SCAN's structures and spins, at each charge within 0.5 eV of the lowest in r²SCAN. HSE06's and rev-vdW-DF2's formation energies haven't been checked against measurements.", "r²SCAN": {"program": "VASP, shifted towards our DFT code", "charge": 1, "energy_eV": 0.05}, "HSE06": {"program": "our DFT code", "charge": 1, "energy_eV": 0.02, "by_charge_with_fermi_level_at_valence_band_top_eV": {"+1": -2.51}}, "rev-vdW-DF2": {"program": "VASP, shifted towards our DFT code", "charge": 1, "energy_eV": 0.16}, "agreement": {"on_the_sign": "too near zero to tell", "spread_eV": 0.14}}, "explaining_quantities": {"about": "These are for the first supercell, and the charges that came out stable, except those whose energy is only an estimate. Each functional relaxes from the last one's structure, and stops once it's predicted to gain under 8 meV more (16 in r²SCAN, after its first step), so distances may be a few hundredths of an Å off its own minimum, or still the last one's. One k-point can split bonds that should be equal, by as much as 6% for a soft centre in a narrow gap, and so a splitting of that size doesn't show a real distortion. A guest's move off its site may be false too. Orbitals are Kohn–Sham ones at the supercell's one k-point, which misses the band edges, and count from that functional's own valence-band top with no correction for the cell's charge, so they aren't transition levels. The nearest atoms needn't all be bonded.", "host_band_edges_on_r²SCAN's_structure_with_the_mean_potentials_aligned": {"r²SCAN": {"valence_band_top_eV": 0.0, "conduction_band_bottom_eV": 4.35}, "HSE06": {"valence_band_top_eV": -0.65, "conduction_band_bottom_eV": 4.43}}, "host_static_permittivity_in_r²SCAN_principal_values": [8.9, 9.5, 9.6], "r²SCAN": {"moments_and_shares": "within VASP's atomic spheres", "nearest_atoms_of_the_replaced_atom_Å": {"N": [1.84, 1.86, 1.91, 1.92]}, "by_charge": {"+1": {"is_settled": false, "no_atom_moved_in_this_functional": true, "nearest_atoms_Å": {"N": [1.71, 1.75, 1.77, 1.79]}, "guest_off_its_site_Å": 0.12, "largest_move_of_a_host_atom_Å": 0.55, "the_cell's_moment_μB": 0, "highest_filled_orbital": {"eV": -0.07, "percent_on_the_guest": 0}, "lowest_empty_orbital": {"eV": 4.74, "percent_on_the_guest": 0}}, "-1": {"is_settled": false, "nearest_atoms_Å": {"N": [1.74, 1.75, 1.79, 1.8]}, "guest_off_its_site_Å": 0.04, "largest_move_of_a_host_atom_Å": 0.24, "the_cell's_moment_μB": 0, "highest_filled_orbital": {"eV": 2.95, "percent_on_the_guest": 0}, "lowest_empty_orbital": {"eV": 4.92, "percent_on_the_guest": 1}}}}, "HSE06": {"moments_and_shares": "Hirshfeld's and Voronoi's, in our DFT code", "nearest_atoms_of_the_replaced_atom_Å": {"N": [1.84, 1.86, 1.91, 1.92]}, "by_charge": {"+1": {"is_settled": false, "nearest_atoms_Å": {"N": [1.7, 1.75, 1.77, 1.79]}, "guest_off_its_site_Å": 0.12, "largest_move_of_a_host_atom_Å": 0.56, "the_cell's_moment_μB": 0, "highest_filled_orbital": {"eV": -0.09, "percent_on_the_guest": 2}, "lowest_empty_orbital": {"eV": 5.48, "percent_on_the_guest": 1}}, "-1": {"is_settled": false, "nearest_atoms_Å": {"N": [1.74, 1.75, 1.79, 1.8]}, "guest_off_its_site_Å": 0.04, "largest_move_of_a_host_atom_Å": 0.25, "the_cell's_moment_μB": 0, "highest_filled_orbital": {"eV": 3.17, "percent_on_the_guest": 0}, "lowest_empty_orbital": {"eV": 5.66, "percent_on_the_guest": 2}}}}, "DD-RSH-CAM": {"moments_and_shares": "Hirshfeld's and Voronoi's, in our DFT code", "nearest_atoms_of_the_replaced_atom_Å": {"N": [1.84, 1.86, 1.91, 1.92]}, "by_charge": {"+1": {"is_settled": false, "nearest_atoms_Å": {"N": [1.69, 1.75, 1.77, 1.78]}, "guest_off_its_site_Å": 0.13, "largest_move_of_a_host_atom_Å": 0.58, "the_cell's_moment_μB": 0, "highest_filled_orbital": {"eV": -0.06, "percent_on_the_guest": 2}, "lowest_empty_orbital": {"eV": 6.43, "percent_on_the_guest": 1}}, "-1": {"is_settled": false, "nearest_atoms_Å": {"N": [1.74, 1.75, 1.78, 1.8]}, "guest_off_its_site_Å": 0.04, "largest_move_of_a_host_atom_Å": 0.25, "the_cell's_moment_μB": 0, "highest_filled_orbital": {"eV": 3.42, "percent_on_the_guest": 0}, "lowest_empty_orbital": {"eV": 6.58, "percent_on_the_guest": 2}}}}}, "structure": {"host": {"relaxed_in": "r²SCAN", "relaxed_by": "our DFT code", "cell": {"a": 9.766, "b": 6.092, "c": 7.183, "beta": 132.7}, "sites": [["Al", "2a", 0, 0, 0], ["Al", "2a", 0.0951, 0, 0.6771], ["Al", "2a", 0.5158, 0, 0.004], ["Al", "4b", 0.2637, 0.2519, 0.5113], ["Al", "4b", 0.3422, 0.2447, 0.1726], ["B", "2a", 0.5887, 0, 0.6741], ["N", "2a", 0.3234, 0, 0.0039], ["N", "2a", 0.4203, 0, 0.671], ["N", "2a", 0.7938, 0, 0.9766], ["N", "2a", 0.9055, 0, 0.6749], ["N", "4b", 0.0727, 0.2707, 0.5221], ["N", "4b", 0.1504, 0.2458, 0.1743]], "starting_structure": "an ordered model of a disordered alloy, made by putting other elements into a structure from the Materials Project or the Crystallography Open Database and relaxing it with the learned potential PET-OMat"}, "defect_in_r²SCAN": {"supercell_vectors_Å": [[9.766, 0.0, 0.005], [4.883, -9.137, 0.003], [-0.018, 0.0, -10.558]], "the_16_nearest_atoms_from_the_guest_by_charge_Å": {"+1, not settled": [["N", -1.69, -0.22, -0.11], ["N", 0.57, 0.05, -1.66], ["N", 0.5, 1.47, 0.85], ["N", 0.74, -1.38, 0.87], ["B", 2.41, -1.42, 0.92], ["Al", -0.06, -2.97, 0.05], ["N", 2.99, -0.04, 0.13], ["Al", 2.46, 0.05, -1.72], ["Al", 2.39, 1.57, 0.93], ["Al", -0.11, -1.45, -2.63], ["Al", 0.02, -1.43, 2.66], ["Al", -2.46, 0.04, -1.77], ["Al", -2.45, -1.54, 0.92], ["Al", 0.03, 1.6, -2.6], ["Al", -0.11, 1.59, 2.62], ["Al", -0.04, 3.09, 0.07]], "-1, not settled": [["N", 0.57, 1.44, 0.8], ["N", 0.52, -0.01, -1.67], ["N", -1.79, 0.08, 0.04], ["N", 0.64, -1.47, 0.82], ["N", 2.91, -0.33, 0.17], ["Al", -0.06, 1.52, 2.56], ["B", 2.4, -1.57, 0.89], ["Al", 2.52, 1.52, 0.67], ["Al", 0.01, -1.51, 2.61], ["Al", 2.5, 0.12, -1.68], ["Al", -2.47, -1.5, 0.88], ["Al", -2.45, 0.02, -1.79], ["Al", 0.02, 3.05, 0.0], ["Al", -0.08, -1.51, -2.67], ["Al", -0.06, -3.07, 0.0], ["Al", 0.07, 1.54, -2.67]]}}}, "notes": {"on all the methods": ["Charges from +1 to −1 were calculated, in a supercell of 96 atoms whose images lie 9.8 Å apart. There, at one mean-value k-point, away from Γ, VASP relaxed 88 defect structures with PBEsol, and then, with r²SCAN, the best at each charge that the defect held. A relaxation stops, often at its first step in the second functional, once it is predicted to gain under 4 meV more in the first or 8 meV in the second (16 after its first step), and that gain is counted. One that runs out of steps may have up to 50 meV left. The size correction (after Kumagai and Oba) uses a static permittivity of 8.9 to 9.6 by axis. Of the structures in PBEsol, 28 began from random distortions on the reported site, at charges of +1, 0 and −1. Where PBEsol left other forms near the best there, the lowest few were relaxed in r²SCAN too. Last, one in PBEsol began from the best structure of a nearby charge. That stage found no clearly lower state that is counted. Since the first supercell's size can decide between close structures, one more of them, at a charge of −1, was relaxed in r²SCAN in a larger one too. For the charge −1 such a structure lies 0.26 eV (5% of HSE06's gap) below the earlier choice there, and 0.04 eV below it in the first supercell. It takes that one's place in both cells. A structure that was replaced didn't go on to the hybrids, in which it could be the lower. Each of three sites of Al had its own search through the charges. The numbers here are for the site Al4, on which the defect costs least in PBEsol at a charge of +1. Of the five sites that Al has, only three were calculated.", "The levels on the other sites are only for information, and are from r²SCAN's energies in the first supercell, counted from HSE06's valence-band top. On Al3 it costs 0.33 eV more in mid-gap, and has (+1/−1) unsettled at 4.56 eV. On Al5 it costs 0.39 eV more in mid-gap, and has (+1/−1) unsettled at 4.59 eV; (−1/−3) at 5.06 eV. So a lower state on another site may have been missed.", "Only the nearest neighbours are listed, so longer bonds may be left out.", "An element's sites are numbered in the order in which the structure lists them.", "Every value leaves out spin–orbit coupling, which in r²SCAN hardly changes the host's gap.", "The host was relaxed with its symmetry kept. On a coarser k-mesh that both codes took, VASP's gap with the supercell's PAW files differs from our DFT code's in HSE06 by −0.005 eV (−0.1%), and in DD-RSH-CAM by −0.019 eV (−0.3%).", "DD-RSH-CAM's share of exact exchange comes from the electronic permittivity in r²SCAN, and wasn't made self-consistent. Fitted to the screening in the random-phase approximation on r²SCAN's bands, its inverse range is 1.45 Å⁻¹.", "The search can still miss a lower structure. In 91 settled defects of a random sample, twelve further random starting structures at each charge that they held lowered the least energy at some Fermi level by over 0.1 eV in 11, in r²SCAN's first supercell. The median of those falls was 0.4 eV (17% of the gap), and the largest 1.9 eV. Counting unstable charges too, 27 of 424 states fell by over 0.1 eV. This record's values include no such further random structures.", "To scale any error here, 0.1 eV is 2% of this crystal's gap in HSE06. The tests and other runs of ours that the methods' notes cite mostly used earlier builds of the programs."], "on r²SCAN": ["Aligned by the mean electrostatic potential, HSE06's valence-band top lies 0.65 eV below r²SCAN's, and its conduction-band bottom 0.08 eV above r²SCAN's, whose gap is 4.35 eV with the supercell's settings. Unless it is said below, a deep level stays put while those edges move, so its depth changes by that edge's shift.", "With r²SCAN, VASP also relaxed the states that are stable or nearly so in a larger supercell, of 240 atoms whose images lie 14.4 Å apart, and corrected them likewise. That changed their energies by +0.02 eV at +1 and −0.20 eV at −1. The results include those changes, while the structures are the first cell's. Any other charge takes the change of the nearest one that was repeated, or of that one's earlier structure where the larger cell chose another. Counting from the valence-band top, and with the structures that the larger cell chose, the first cell alone gave (+1/−1) unsettled at 4.76 eV.", "The level (+1/0) isn't settled: at a charge of 0, the search for a trapped electron found, as its lowest, one that has at most a quarter of its orbital on any one atom, and whose depth this method can't give. Such a carrier can still be a small polaron that one atom shares with its neighbours. By r²SCAN or r²SCAN+rVV10, with the self-interaction taken out, most that we examined had over two thirds of their orbital on seven atoms.", "At a charge of +1, it has 4 N at 1.71 to 1.79 Å, where Al had 4 N at 1.84 to 1.92 Å. At a charge of −1, it has 4 N at 1.74 to 1.80 Å, where Al had 4 N at 1.84 to 1.92 Å.", "These energies put the crystal 135 meV per atom above its competing phases of other formulas, so it is taken as level with them, which narrows the chemical potentials' range or fixes them.", "These further numbers aren't settled. A state at a charge of 0 isn't counted, since a carrier might trap itself more deeply. If it is counted, then by r²SCAN's own states, at +1, 0 and −1, (+1/0) lies 0.47 eV below the conduction-band bottom, and (0/−1) lies 0.39 eV below the conduction-band bottom. At a charge of 0 the search for a trapped electron found one that is bound by 0.77 eV, but only 16% of it lies on its leading atom. The distortion that traps the electron costs 1.44 eV, so that its light would peak at 2.87 eV.", "At a charge of −1, but for the move of the conduction-band bottom to HSE06's, electrons are bound hardly more deeply than in the perfect crystal, if at all, and may lie on the host. So that charge isn't counted. Whether a charge more negative than 0 is stable isn't known, since that turns on an energy that this method can't give.", "These numbers aren't settled, and are only for information. The charges that came out stable are +1 and −1. With the Fermi level at the valence-band top, the formation energy came out at 1.50 eV or less at a charge of 0 and 5.79 eV at −1. A bound isn't a run's energy, but that of the next charge with a weakly bound carrier added. Counted from the valence-band top, the runs put the level (+1/−1) at 4.65 eV.", "N₂ is taken as no richer than at 1000 K and 1 bar, and all else is at 0 K. With the Fermi level less than 3.51 eV above the valence-band top its energy is below zero, so it would form until it had pushed the Fermi level back. No growth is in equilibrium with so unstable a crystal. ", "HSE06 often makes so wide a gap too narrow, by a few tenths of an eV or, in the widest, by over 2 eV, so levels may lie further from one edge or both than is given, and one just inside the true gap may be missed. The edges' error also passes into the formation energies of charged states, and of those with a shallow or localised carrier.", "The chemical potentials rest on energies at 0 K in r²SCAN, by our DFT code, of the elements, the host and any competing phases, each relaxed within its symmetry and searched for lower magnetic states in small cells. Those phases were picked from lists of known and predicted crystals by earlier calculations and learned potentials' estimates, so one may have been missed. Unmeasured cells that seem to be only the host with a little of the guest weren't counted."], "on HSE06": ["Our DFT code then relaxed the perfect cell and three of the defect's structures in HSE06, on the same lattice. The perfect cell's atoms moved by up to 0.01 Å, which gained 0.01 eV, and the defect's structures were given the same moves beforehand. The valence-band top and the gap of 5.04 eV are HSE06's by our DFT code for the crystal's own cell, whose atoms were relaxed likewise, but on a k-mesh and with its symmetry kept. That narrowed the gap by 0.04 eV.", "The study in r²SCAN has these doubts. At a charge of −1, but for the move of the conduction-band bottom to HSE06's, electrons are bound hardly more deeply than in the perfect crystal, if at all, and may lie on the host. So that charge isn't counted. Whether a charge more negative than 0 is stable isn't known, since that turns on an energy that this method can't give. The hybrid started only from its structures, so a level beside a charge of −1 isn't settled here either.", "At each structure's end our DFT code searched for a lower electronic state, with the net spin free. The atoms were held in that search, so it can miss a state that is lower only once they have moved. For the states that count it found none more than 0.03 eV lower.", "With r²SCAN, VASP also relaxed the states that are stable or nearly so in a larger supercell, of 240 atoms whose images lie 14.4 Å apart, and corrected them likewise. That changed their energies by +0.02 eV at +1 and −0.20 eV at −1. HSE06 wasn't run in that cell, and its energies at those charges are given the same changes. Any other charge takes the change of the nearest one that was repeated, or of that one's earlier structure where the larger cell chose another.", "As the Fermi level rises through the gap, the defect's charge seems to go from +1 to −1. (+1/−1) isn't settled: at a charge of 0, the search for a trapped electron found, as its lowest, one that has at most a quarter of its orbital on any one atom, and whose depth this method can't give. Such a carrier can still be a small polaron that one atom shares with its neighbours. By r²SCAN or r²SCAN+rVV10, with the self-interaction taken out, most that we examined had over two thirds of their orbital on seven atoms. Whatever that state's energy, the charges +1 and −1 cross 4.53 eV above the valence-band top and 0.51 eV below the conduction-band bottom, so the donor level is at least that deep. The charge of −1 may not be stable at all, since the state at a charge of 0 may lie lower.", "Counting from the valence-band top, the study from r²SCAN's energies, in HSE06's gap of 5.08 eV on r²SCAN's structure, has (+1/−1) unsettled at 4.65 eV. Not all of that study's levels are settled.", "At a charge of +1, it has 4 N at 1.70 to 1.79 Å, where Al had 4 N at 1.84 to 1.92 Å. At a charge of −1, it has 4 N at 1.74 to 1.80 Å, where Al had 4 N at 1.84 to 1.92 Å.", "The defect's own relaxation in HSE06 gained 0.01 eV at +1 and 0.02 eV at −1.", "These further numbers aren't settled. A state at a charge of 0 isn't counted, since a carrier is held only weakly or loosely, and a distortion that wasn't calculated might trap it. If it is counted, then by HSE06's own states, at +1, 0 and −1, the metastable (+1/0) lies 0.51 eV below the conduction-band bottom, and the uncounted state at a charge of 0 misses being stable by 0.01 eV.", "HSE06 often makes so wide a gap too narrow, by a few tenths of an eV or, in the widest, by over 2 eV, so levels may lie further from one edge or both than is given, and one just inside the true gap may be missed."], "on DD-RSH-CAM": ["Our DFT code then relaxed the perfect cell and three of the defect's structures in DD-RSH-CAM, on the same lattice. The perfect cell's atoms hardly moved. The valence-band top and the gap of 5.89 eV are DD-RSH-CAM's by our DFT code for the crystal's own cell, whose atoms were relaxed likewise, but on a k-mesh and with its symmetry kept. That hardly changed the gap. DD-RSH-CAM's share of exact exchange falls from 100% at short range to 23% at long range, which is the inverse of the crystal's electronic permittivity, and is half way between at 0.3 Å.", "The study in r²SCAN has these doubts. At a charge of −1, but for the move of the conduction-band bottom to HSE06's, electrons are bound hardly more deeply than in the perfect crystal, if at all, and may lie on the host. So that charge isn't counted. Whether a charge more negative than 0 is stable isn't known, since that turns on an energy that this method can't give. The hybrid started only from its structures, so a level beside a charge of −1 isn't settled here either.", "At each structure's end our DFT code searched for a lower electronic state, with the net spin free. The atoms were held in that search, so it can miss a state that is lower only once they have moved. For the states that count it found none more than 0.03 eV lower.", "With r²SCAN, VASP also relaxed the states that are stable or nearly so in a larger supercell, of 240 atoms whose images lie 14.4 Å apart, and corrected them likewise. That changed their energies by +0.02 eV at +1 and −0.20 eV at −1. DD-RSH-CAM wasn't run in that cell, and its energies at those charges are given the same changes. Any other charge takes the change of the nearest one that was repeated, or of that one's earlier structure where the larger cell chose another.", "As the Fermi level rises through the gap, the defect's charge seems to go from +1 to −1. (+1/−1) isn't settled: at a charge of 0, the search for a trapped electron found, as its lowest, one that has at most a quarter of its orbital on any one atom, and whose depth this method can't give. Such a carrier can still be a small polaron that one atom shares with its neighbours. By r²SCAN or r²SCAN+rVV10, with the self-interaction taken out, most that we examined had over two thirds of their orbital on seven atoms. Whatever that state's energy, the charges +1 and −1 cross 5.18 eV above the valence-band top and 0.72 eV below the conduction-band bottom, so the donor level is at least that deep. The charge of −1 may not be stable at all, since the state at a charge of 0 may lie lower.", "Counting from the valence-band top, the study from r²SCAN's energies, in HSE06's gap of 5.1 eV, has (+1/−1) unsettled at 4.65 eV. Not all of that study's levels are settled.", "At a charge of +1, it has 4 N at 1.69 to 1.78 Å, where Al had 4 N at 1.84 to 1.92 Å. At a charge of −1, it has 4 N at 1.74 to 1.80 Å, where Al had 4 N at 1.84 to 1.92 Å.", "The defect's own relaxation in DD-RSH-CAM gained 0.02 eV at +1 and 0.03 eV at −1.", "These further numbers aren't settled. A state at a charge of 0 isn't counted, since a carrier is held only weakly or loosely, and a distortion that wasn't calculated might trap it. If it is counted, then by DD-RSH-CAM's own states, at +1, 0 and −1, (+1/0) lies 0.76 eV below the conduction-band bottom, and (0/−1) lies 0.68 eV below the conduction-band bottom."]}, "run_times": ["HSE06 single point, with a search for lower states, in our DFT code (96 atoms): 156 s on 8 vCPUs (AMD EPYC).", "HSE06 relaxation, with a search for lower states, in our DFT code, 4 runs (96 atoms): 151 to 880 s each on 8 vCPUs (AMD EPYC, Intel Xeon).", "HSE06 band edges of the host in our DFT code (16 atoms): 18 s on 16 vCPUs (AMD EPYC).", "HSE06 relaxation of the host's own cell in our DFT code (16 atoms): 50 s on 8 vCPUs (AMD EPYC).", "HSE06 band edges of the host in our DFT code (16 atoms): 128 s on 8 vCPUs (Intel Xeon).", "DD-RSH-CAM single point, with a search for lower states, in our DFT code (96 atoms): 243 s on 8 vCPUs (AMD EPYC).", "DD-RSH-CAM relaxation, with a search for lower states, in our DFT code, 4 runs (96 atoms): 151 to 2,839 s each on 8 vCPUs (AMD EPYC, Intel Xeon).", "DD-RSH-CAM band edges of the host in our DFT code (16 atoms): 27 s on 16 vCPUs (AMD EPYC).", "DD-RSH-CAM relaxation of the host's own cell in our DFT code (16 atoms): 93 s on 8 vCPUs (AMD EPYC).", "DD-RSH-CAM band edges of the host in our DFT code (16 atoms): 83 s on 8 vCPUs (AMD EPYC).", "HSE06 single point of a reference in our DFT code, 2 runs (1 to 2 atoms): 12 to 13 s each on 8 vCPUs (AMD EPYC).", "r²SCAN single point, with a search for lower states, in our DFT code, 3 runs (96 atoms): 30 to 117 s each on 8 vCPUs (AMD EPYC, Intel Xeon).", "r²SCAN single point of a reference in our DFT code, 2 runs (1 to 2 atoms): 3 s each on 8 vCPUs (AMD EPYC)."]}